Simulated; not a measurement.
{"formula": "LuHCl", "space_group": "R-3m", "property": "band gap", "method": {"name": "HSE06, without phonons or spin–orbit coupling", "program": "dft", "known_error": "In our tests HSE06 closed several narrow gaps, of up to 0.3 eV, and an optical one of 0.75 eV. A zero can also be false where the real crystal has a lower symmetry."}, "notes": ["The calculation keeps the crystal's symmetry, so it could miss a gap that needs orbitals or charges to order, or atoms to pair."], "structure": {"cell": {"a": 3.61, "c": 26.827}, "sites": [["Lu", "6c", 0, 0, 0.1182], ["H", "6c", 0, 0, 0.1969], ["Cl", "6c", 0, 0, 0.3891]], "relaxed_in": "r²SCAN+rVV10", "starting_structure": "a calculated one from the Materials Project"}, "values": {"band_gap_eV": 0.0}, "ground_state": {"method": "r²SCAN+rVV10", "program": "dft", "energy_above_hull_meV_per_atom": 0, "band_gap_eV": 0.0, "magnetic_order": "none"}, "notes_on_the_results": {"notes": ["The valence and conduction bands overlap, by at least 0.64 eV."]}, "run_times": {"this_property": ["HSE06 single point with band energies (6 atoms, 169 k-points, bands at 4 k-points): 49 s on 16 vCPUs (AMD EPYC)."]}}